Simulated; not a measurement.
{"formula": "C8H10Cl2N6Zn", "space_group": "C2/c", "property": "electric field gradients and quadrupole couplings", "method": {"name": "r²SCAN+rVV10", "program": "dft", "known_error": "In our tests on 74 crystals, 83 quadrupole couplings of various elements lay typically 10% from the measured ones, and within 25% four times in five, though small ones can be far off."}, "notes": ["The gradients are for atoms at rest. Vzz is the tensor's principal value of largest size. A coupling is the size of eQVzz/h, for the isotope's tabulated quadrupole moment Q (Stone, IAEA, INDC(NDS)-0833, 2021). A site's number counts its element's sites in the structure's order.", "Our tests had no ²H, and no ¹⁴N in a molecule. Where water or a CH₃, NH₃ or NH₄ group turns, a measured coupling is an average, and can be far smaller.", "The remaining notes are on the crystal's structure and ground state.", "In a crystal of molecules, the gap in r²SCAN+rVV10 was typically 35 to 45% narrower than by G₀W₀ in our tests."], "caution": "Some of these results are doubtful; see the notes after them.", "values": {"sites": {"Zn": {"Vzz_1e21_V_per_m2": 2.9, "asymmetry": 0.55, "isotope": "67Zn", "quadrupole_coupling_size_MHz": 8.57, "highest_NQR_line_MHz": 2.44}, "C1": {"Vzz_1e21_V_per_m2": 2.06, "asymmetry": 0.99}, "C2": {"Vzz_1e21_V_per_m2": 2.59, "asymmetry": 0.48}, "C3": {"Vzz_1e21_V_per_m2": -2.34, "asymmetry": 0.38}, "C4": {"Vzz_1e21_V_per_m2": 3.19, "asymmetry": 0.66}, "N1": {"Vzz_1e21_V_per_m2": -6.36, "asymmetry": 0.39, "isotope": "14N", "quadrupole_coupling_size_MHz": 3.14, "highest_NQR_line_MHz": 2.67}, "N2": {"Vzz_1e21_V_per_m2": -7.42, "asymmetry": 0.33, "isotope": "14N", "quadrupole_coupling_size_MHz": 3.67, "highest_NQR_line_MHz": 3.06}, "N3": {"Vzz_1e21_V_per_m2": -8.38, "asymmetry": 0.05, "isotope": "14N", "quadrupole_coupling_size_MHz": 4.14, "highest_NQR_line_MHz": 3.16}, "H1": {"Vzz_1e21_V_per_m2": 2.74, "asymmetry": 0.11, "isotope": "2H", "quadrupole_coupling_size_MHz": 0.19, "highest_NQR_line_MHz": 0.147}, "H2": {"Vzz_1e21_V_per_m2": 3.54, "asymmetry": 0.16, "isotope": "2H", "quadrupole_coupling_size_MHz": 0.245, "highest_NQR_line_MHz": 0.193}, "H3": {"Vzz_1e21_V_per_m2": 3.05, "asymmetry": 0.2, "isotope": "2H", "quadrupole_coupling_size_MHz": 0.211, "highest_NQR_line_MHz": 0.169}, "H4": {"Vzz_1e21_V_per_m2": 2.89, "asymmetry": 0.1, "isotope": "2H", "quadrupole_coupling_size_MHz": 0.2, "highest_NQR_line_MHz": 0.155}, "H5": {"Vzz_1e21_V_per_m2": 2.71, "asymmetry": 0.06, "isotope": "2H", "quadrupole_coupling_size_MHz": 0.187, "highest_NQR_line_MHz": 0.143}, "Cl": {"Vzz_1e21_V_per_m2": 11.0, "asymmetry": 0.12, "Vzz_axis": "towards a neighbouring Zn", "isotope": "35Cl", "quadrupole_coupling_size_MHz": 21.7, "highest_NQR_line_MHz": 10.9}}}, "structure": {"cell": {"a": 17.045, "b": 6.163, "c": 11.306, "beta": 98.39}, "sites": [["Zn", "4e", 0, 0.045, 0.25], ["C", "8f", 0.0798, 0.4261, 0.3738], ["C", "8f", 0.1453, 0.444, 0.9236], ["C", "8f", 0.1656, 0.1803, 0.3084], ["C", "8f", 0.2285, 0.3085, 0.3563], ["N", "8f", 0.091, 0.2429, 0.3179], ["N", "8f", 0.1347, 0.2619, 0.9841], ["N", "8f", 0.2197, 0.495, 0.4128], ["H", "8f", 0.0196, 0.4755, 0.3805], ["H", "8f", 0.0796, 0.2019, 0.9849], ["H", "8f", 0.1826, 0.1697, 0.0178], ["H", "8f", 0.1728, 0.0299, 0.2625], ["H", "8f", 0.2111, 0.2412, 0.6501], ["Cl", "8f", 0.0562, 0.1589, 0.6211]], "relaxed_in": "r²SCAN+rVV10", "starting_structure": "a measured one from the Crystallography Open Database"}, "ground_state": {"method": "r²SCAN+rVV10", "program": "dft", "energy_above_hull_meV_per_atom": 177, "magnetic_order": "none"}, "notes_on_the_results": {"notes": ["Among the atoms of Cl, Vzz lies along 2 different directions.", "By Löwdin's projections, Cl's p orbital along the axis of Vzz holds 1.81 electrons, and the two across it 1.94 each on average. These counts move charge from anions to cations, so they compare only between sites with like neighbours, and to about 0.03 electron. In our tests an imbalance of under 0.2 electron followed the gradient poorly.", "Where the asymmetry is near 1, Vzz's sign and axis say little.", "The remaining notes are on the crystal's structure and ground state.", "Its volume ends 6% smaller than in the measured structure from which it began. The calculation leaves out thermal and zero-point expansion."]}, "run_times": {"this_property": ["r²SCAN+rVV10 single point with electric field gradients (54 atoms, 72 k-points): 22 s on 16 vCPUs (Intel Xeon).", "r²SCAN+rVV10 single point (54 atoms, 72 k-points): 29 s on 16 vCPUs (Intel Xeon).", "Together these used 14 vCPU-minutes."]}}